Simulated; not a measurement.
{"series": "Capture at the (+1/0) level of P_Si in β-Si₃N₄, alone and with a neighbouring defect", "what_changes": "the neighbour", "about": "These values are gathered from the members' own records, and the series may have further members that aren't given here. A pair of members is compared in the methods that have both. The methods disagree on it if two put it in opposite orders, each by more than any stated margin, and it's otherwise too close to tell if one is within that margin. Signs are counted likewise. A percentage is null where the mean size is within the margin. Agreement between methods doesn't show that they're right.", "quantities": [{"quantity": "the level above the valence band, in eV", "methods_and_checks": ["DFT, in supercells of 120 to 224 sites, with the screened hybrid HSE06, r²SCAN with 1/ε∞ of exact exchange (DD-r²SCAN), the middle-range hybrid HISS and plain r²SCAN. Each has its own band edges and its own curves, along the line between the two charges' minima. A small v is a vacancy. HSE06's levels passed their lab check, missing 55 measured ones, mostly in Si, Ge and GaN, by 0.13 eV on average (10% of the gap), while HISS's and r²SCAN's failed it. HSE06's differences within a host missed by 0.14 eV, nearly their own mean size, its only three in oxides were about 0.4 eV too shallow, and no gate oxide or silicon nitride was checked."], "members": [{"member": "P_Si", "note": "0 is never the stable charge.", "HSE06": 4.73, "DD-r²SCAN": 5.28, "HISS": 5.37, "r²SCAN": 4.01}, {"member": "P_Si–v_N", "note": "It lies on site 2 of N's 2 kinds (3 Si at a mean 1.74 Å in the crystal). +1 is never the stable charge.", "HSE06": 1.48, "DD-r²SCAN": 2.14, "HISS": 1.99}, {"member": "P_Si–v_Si", "note": "Its own record has further notes. It's outside the gap in r²SCAN. The search for starts, in HSE06 or r²SCAN, met a state well under its own lowest P_Si–v_Si(+1), at this charge or another, in which the host had rearranged further or another defect had formed. That state wasn't taken as a start.", "HSE06": 0.26, "DD-r²SCAN": 0.82, "HISS": 0.66}, {"member": "P_Si–H_i", "note": "+1 is never the stable charge. Its own record has further notes. In P_Si–H_i(+1), P has left its site. In P_Si–H_i(0), P has left its site.", "HSE06": 1.25, "DD-r²SCAN": 1.89, "HISS": 1.81, "r²SCAN": 0.69}, {"member": "B_Si–P_Si", "note": "It's outside the gap in r²SCAN.", "HSE06": 0.33, "DD-r²SCAN": 0.91, "HISS": 0.78, "r²SCAN": -0.12}, {"member": "O_N–P_Si", "note": "It lies on site 1 of N's 2 kinds (3 Si at a mean 1.73 Å in the crystal). +1 is never the stable charge. Its own record has further notes. In O_N–P_Si(+1), P has left its site. In O_N–P_Si(0), P has left its site.", "DD-r²SCAN": 2.22, "HISS": 2.14}, {"member": "Mg_Si–P_Si", "DD-r²SCAN": 0.65, "HISS": 0.53}, {"member": "P_Si–Ti_Si", "HSE06": 2.83, "DD-r²SCAN": 3.24, "HISS": 3.0, "r²SCAN": 2.44}, {"member": "Ge_Si–P_Si", "note": "0 is never the stable charge.", "HSE06": 4.59, "DD-r²SCAN": 5.19, "HISS": 5.27, "r²SCAN": 3.88}, {"member": "Hf_Si–P_Si", "note": "0 is never the stable charge. Its own record has further notes.", "HSE06": 3.93, "DD-r²SCAN": 4.48, "HISS": 4.5, "r²SCAN": 3.28}]}, {"quantity": "the mean of the two charges' relaxation energies, in eV", "methods_and_checks": ["DFT, in supercells of 120 to 224 sites, with the screened hybrid HSE06, r²SCAN with 1/ε∞ of exact exchange (DD-r²SCAN), the middle-range hybrid HISS and plain r²SCAN. Each has its own band edges and its own curves, along the line between the two charges' minima. A small v is a vacancy. These missed their lab check: 20 in HSE06, mostly in GaN, were too large by 0.17 eV on average (53% of their mean), as an offset and not a factor, though changes within a host were good to 28%."], "members": [{"member": "P_Si", "note": "0 is never the stable charge. HSE06's, HISS's and r²SCAN's rest on an extended curve.", "DD-r²SCAN": 1.64, "HISS": 1.76}, {"member": "P_Si–v_N", "note": "It lies on site 2 of N's 2 kinds (3 Si at a mean 1.74 Å in the crystal). +1 is never the stable charge.", "HSE06": 0.92, "DD-r²SCAN": 1.0, "HISS": 1.03, "r²SCAN": 0.88}, {"member": "P_Si–v_Si", "note": "Its own record has further notes. HSE06's and r²SCAN's rest on an extended curve.", "HSE06": 0.76, "DD-r²SCAN": 0.89, "HISS": 0.95}, {"member": "P_Si–H_i", "note": "+1 is never the stable charge. Its own record has further notes. In P_Si–H_i(+1), P has left its site. In P_Si–H_i(0), P has left its site. r²SCAN's rests on an extended curve.", "HSE06": 1.25, "DD-r²SCAN": 1.34, "HISS": 1.38}, {"member": "B_Si–P_Si", "note": "HSE06's, DD-r²SCAN's and r²SCAN's rest on an extended curve.", "HSE06": 0.84, "DD-r²SCAN": 1.02, "HISS": 1.08}, {"member": "O_N–P_Si", "note": "It lies on site 1 of N's 2 kinds (3 Si at a mean 1.73 Å in the crystal). +1 is never the stable charge. Its own record has further notes. In O_N–P_Si(+1), P has left its site. In O_N–P_Si(0), P has left its site.", "HSE06": 1.31, "DD-r²SCAN": 1.39, "HISS": 1.43, "r²SCAN": 1.24}, {"member": "Mg_Si–P_Si", "note": "HSE06's, DD-r²SCAN's and HISS's rest on an extended curve.", "HSE06": 0.67, "DD-r²SCAN": 0.83, "HISS": 0.94}, {"member": "P_Si–Ti_Si", "HSE06": 0.74, "DD-r²SCAN": 0.79, "HISS": 0.83, "r²SCAN": 0.69}, {"member": "Ge_Si–P_Si", "note": "0 is never the stable charge.", "HSE06": 1.29, "DD-r²SCAN": 1.43, "r²SCAN": 1.24}, {"member": "Hf_Si–P_Si", "note": "0 is never the stable charge. Its own record has further notes.", "HSE06": 0.94, "DD-r²SCAN": 1.02, "HISS": 1.0, "r²SCAN": 0.96}]}, {"quantity": "the classical barrier to capturing an electron, in eV, where the level is in the gap and the curves give one under 2.5", "methods_and_checks": ["DFT, in supercells of 120 to 224 sites, with the screened hybrid HSE06, r²SCAN with 1/ε∞ of exact exchange (DD-r²SCAN), the middle-range hybrid HISS and plain r²SCAN. Each has its own band edges and its own curves, along the line between the two charges' minima. A small v is a vacancy. These missed their lab check: half of 16 in HSE06 were 0.12 to 2.3 eV where the measured activation energy is under 0.09, so a high one doesn't show that the real capture is slow."], "members": [{"member": "P_Si", "note": "0 is never the stable charge. HSE06's, DD-r²SCAN's, HISS's and r²SCAN's rest on an extended curve.", "HSE06": 0.01, "DD-r²SCAN": 0.01, "HISS": 0.01, "r²SCAN": 0.01}, {"member": "P_Si–v_N", "note": "It lies on site 2 of N's 2 kinds (3 Si at a mean 1.74 Å in the crystal). +1 is never the stable charge. HSE06's is over 2.5."}, {"member": "P_Si–v_Si", "note": "Its own record has further notes. HSE06's is over 2.5."}, {"member": "P_Si–H_i", "note": "+1 is never the stable charge. Its own record has further notes. In P_Si–H_i(+1), P has left its site. In P_Si–H_i(0), P has left its site. HSE06's is over 2.5."}, {"member": "B_Si–P_Si", "note": "HSE06's is over 2.5."}, {"member": "O_N–P_Si", "note": "It lies on site 1 of N's 2 kinds (3 Si at a mean 1.73 Å in the crystal). +1 is never the stable charge. Its own record has further notes. In O_N–P_Si(+1), P has left its site. In O_N–P_Si(0), P has left its site. HSE06's, DD-r²SCAN's, HISS's and r²SCAN's rest on an extended curve."}, {"member": "Mg_Si–P_Si", "note": "HSE06's is over 2.5."}, {"member": "P_Si–Ti_Si"}, {"member": "Ge_Si–P_Si", "note": "0 is never the stable charge. HSE06's, HISS's and r²SCAN's rest on an extended curve.", "HSE06": 0.01, "HISS": 0.0, "r²SCAN": 0.01}, {"member": "Hf_Si–P_Si", "note": "0 is never the stable charge. Its own record has further notes. HSE06's and r²SCAN's rest on an extended curve."}]}, {"quantity": "the classical barrier to capturing a hole, in eV, where the level is in the gap and the curves give one under 2.5", "methods_and_checks": ["DFT, in supercells of 120 to 224 sites, with the screened hybrid HSE06, r²SCAN with 1/ε∞ of exact exchange (DD-r²SCAN), the middle-range hybrid HISS and plain r²SCAN. Each has its own band edges and its own curves, along the line between the two charges' minima. A small v is a vacancy. These missed their lab check: half of 16 in HSE06 were 0.12 to 2.3 eV where the measured activation energy is under 0.09, so a high one doesn't show that the real capture is slow."], "members": [{"member": "P_Si", "note": "0 is never the stable charge."}, {"member": "P_Si–v_N", "note": "It lies on site 2 of N's 2 kinds (3 Si at a mean 1.74 Å in the crystal). +1 is never the stable charge. r²SCAN's rests on an extended curve.", "r²SCAN": 0.02}, {"member": "P_Si–v_Si", "note": "Its own record has further notes.", "HSE06": 0.08, "DD-r²SCAN": 0.0, "HISS": 0.02}, {"member": "P_Si–H_i", "note": "+1 is never the stable charge. Its own record has further notes. In P_Si–H_i(+1), P has left its site. In P_Si–H_i(0), P has left its site. HSE06's and r²SCAN's rest on an extended curve.", "HSE06": 0.01, "r²SCAN": 0.04}, {"member": "B_Si–P_Si", "note": "HSE06's and DD-r²SCAN's rest on an extended curve.", "HSE06": 0.07, "DD-r²SCAN": 0.0, "HISS": 0.01}, {"member": "O_N–P_Si", "note": "It lies on site 1 of N's 2 kinds (3 Si at a mean 1.73 Å in the crystal). +1 is never the stable charge. Its own record has further notes. In O_N–P_Si(+1), P has left its site. In O_N–P_Si(0), P has left its site. DD-r²SCAN's rests on an extended curve.", "HSE06": 0.04, "r²SCAN": 0.0}, {"member": "Mg_Si–P_Si", "note": "HSE06's, DD-r²SCAN's and HISS's rest on an extended curve.", "DD-r²SCAN": 0.0, "HISS": 0.04}, {"member": "P_Si–Ti_Si"}, {"member": "Ge_Si–P_Si", "note": "0 is never the stable charge."}, {"member": "Hf_Si–P_Si", "note": "0 is never the stable charge. Its own record has further notes."}]}]}